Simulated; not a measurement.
{"formula": "Ca5Mg3", "space_group": "Cmmm", "property": "optical response and colour of a metal", "method": {"name": "r²SCAN", "program": "dft", "known_error": "In our tests on 21 metals, its reflectance near 633 nm missed the measured one by 4 percentage points in the median, but by 19 to 28 in copper, TiN and AuAl₂, and in an earlier test by 38 in VN."}, "notes": ["The spectrum is that of independent particles, without local fields or spin–orbit coupling. The free electrons' damping isn't calculated, but taken as 0.1 eV. The transitions between bands are smeared by 0.1 eV, and their lifetimes, which would smooth peaks and dips, are left out.", "A reflectance is a flat surface's at normal incidence, and the colour is that of its mirror reflection in daylight. They and ε are means over polarisations. The film is free-standing and has that mean ε, and the sunlight is AM1.5G. The sphere is far smaller than the wavelength, and a value for a range is a mean over photon energy.", "The lowest plasmon is taken as the first energy at which ε₁ rises through zero with an ε₂ under 2, or under 5 if that zero is sharp. The strongest peak of energy loss can lie far higher. Over 8 eV ε₁ often grazes zero, so the plasmon can be many eV wide, and another zero could have counted. Its energy hasn't been tested against measurement."], "caution": "The crystal's structure or ground state is in some doubt; see the notes after the results.", "values": {"unscreened_plasma_energy_of_free_electrons_eV": 3.37, "least_unscreened_plasma_energy_over_polarisations_eV": 3.1, "polarisation_of_plasmon_and_onset": "along b", "lowest_plasmon_eV": 9.33, "interband_onset_eV": null, "reflectance_percent": {"450 nm": 56, "550 nm": 65, "633 nm": 79, "650 nm": 81}, "permittivity_at_633_nm": {"ε1": -8.7, "ε2": 3.7}, "interband_ε2": {"0.5 eV": 99, "0.75 eV": 43, "1 eV": 22, "1.25 eV": 14, "1.5 eV": 8.7, "2 eV": 3.6, "3 eV": 3.8, "5 eV": 3.1}, "plasmonic_quality_−ε1/ε2_at_633_nm": 2.4, "colour_CIELAB": {"L*": 85, "a*": 3, "b*": 9, "C*": 10}, "sunlight_absorbed_by_an_opaque_piece_percent": 25, "daylight_through_a_10_nm_film_percent": 57, "width_of_hyperbolic_range_eV": 0.0, "absorption_of_a_small_sphere_in_water_um2_per_um3": {"400 to 700 nm": 52, "700 to 1350 nm": 3.8}, "mean_interband_ε2_from_800_to_2500_nm": 31}, "structure": {"cell": {"a": 8.363, "b": 11.462, "c": 5.696}, "sites": [["Ca", "2a", 0, 0, 0], ["Ca", "4e", 0.25, 0.25, 0], ["Ca", "4h", 0.2728, 0, 0.5], ["Mg", "2b", 0.5, 0, 0], ["Mg", "4j", 0, 0.2362, 0.5]], "relaxed_in": "r²SCAN", "starting_structure": "a calculated one from the Alexandria database"}, "ground_state": {"method": "r²SCAN", "program": "dft", "energy_above_hull_meV_per_atom": 48, "magnetic_order": "none"}, "notes_on_the_results": {"notes": ["The free electrons' plasma energy is 3.37 eV (3.4 along a, 3.5 along b and 3.1 along c). The plasmon is given for light polarised along b, where the crystal conducts best. With the transitions between bands, the lowest plasmon lies at 9.33 eV, where that polarisation's ε₁ rises through zero and ε₂, with the free electrons' part, is 0.19.", "Up to 8 eV, the mean ε₂ of the transitions between bands has a local peak of 3.1 at 5.1 eV. For light polarised along b, the ε₂ of the transitions between bands is already over 1 at 0.3 eV, the lowest energy that is looked at, so no onset is given. A clear window, in which it stays under 1 just above the plasmon, is looked for only where the plasmon lies under 5 eV.", "At 633 nm, depending on the polarisation, it reflects 80% along a, 81% along b and 76% along c, a contrast of 4 points by the unrounded values.", "Between 0.5 and 5 eV, a small sphere of it in water absorbs with its most prominent peak at 3.72 eV, where its cross-section for each volume is 117 μm² per μm³ and ε is −2.3 + 2.7i for the polarisation that absorbs most. The sphere's plasmon needs ε₁ near −3.5 and a small ε₂.", "The remaining notes are on the crystal's structure and ground state.", "Another structure of this formula, one from Alexandria in space group P4/mmm, lies 30 meV per atom below the crystal."]}, "run_times": {"this_property": ["r²SCAN single point with independent-particle optics (8 atoms, 216 k-points, 141 bands, k·p interpolation between the k-points): 1.8 min on 4 vCPUs (Intel Xeon)."]}}